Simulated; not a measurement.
{"film": "amorphous In–Ga–Zn oxide (In:Ga:Zn = 4:1:1)", "defect": "one H in an oxygen vacancy", "method": "Plane-wave PAW DFT in VASP 6.6.1, with the potentials In_d, Ga_d_GW, Zn, O and H, at 450 eV, in a periodic amorphous cell of about 72 metal atoms, made self-consistent at the one k-point (¼, ¼, ¼). Each run begins with a rough one in PBEsol, which in a charged cell gives a BRMIX warning, as it starts from neutral atoms. Every run is a single point at a structure that r²SCAN relaxed in our DFT code, in a cell that a learned potential had quenched. A defect's structure is a minimum from a search about one site. It needn't be the lowest there, nor its charge the stable one. The cell has one defect for about 100 O, and a uniform background cancels any charge. Its O are matched to the perfect film's by the least movement, which also names any vacant site, and a distance from the defect is from the nearest of that site and its H. r²SCAN and LAK are meta-GGAs, and HSE06 is a screened hybrid. A quadrupole coupling, as NMR sees it, is C_Q = eQV_zz/h, where V_zz is the largest principal value in size of the electric field gradient at the nucleus, with the atoms at rest and no spin. η is that tensor's asymmetry, from 0 to 1, and near 1 the sign of C_Q means little. Q is 2.85783 for ²H, −25.58 for ¹⁷O, 772 for ¹¹⁵In, 107 for ⁷¹Ga and 122 for ⁶⁷Zn, in mb (Pyykkö, Mol. Phys. 116, 1328, 2018), the last good to 8%. The cores are frozen, so their polarisation is left out. The atoms described are any H, any hydroxyl's O, the nearest metal to any H on metal and, where electrons are trapped, the nearby metal or pair of metals whose spheres gain most s electrons in r²SCAN. Beside an H, those must also match the metals that hold the electrons in our DFT code. If that leaves no O or no metal, the most changed one is added, which is that within 4 Å whose 1s level the defect moves most, up or down. In, Ga and Zn count as bonded to O within 2.65, 2.35 and 2.5 Å, and to H within 2.45, 2.2 and 2.25, and H to O within 1.3.", "film's_making": "The film is modelled by 7 cubic, periodic and stoichiometric cells of 174 atoms, with no surface and no hydrogen of their own. A learned potential cooled each from a melt, at 10 K/ps from 1,900 to 700 K, at no pressure. 1 more of this film's cells was dropped for beginning to crystallise. r²SCAN relaxed the cells to zero pressure, though a cube keeps a shear stress of about 1 GPa, and aged them: it put a vacancy (neutral, and +2) or a proton at each O, or a hydride beside each metal atom, relaxed, undid that and relaxed again, and kept any form that was over 0.04 eV lower with no O–O or metal–metal bond. A wider search can still find lower ones. A sputtered or ALD film isn't made so, and its structure may differ.", "known_errors": "Against PySCF's r²SCAN with all electrons in 11 small molecules, the gradients at In, Ga and Zn were on average 10 to 12% too small with the usual potentials, and 2 to 4% with semicore ones, which free the next s and p shells. With either they were about 4% too small at O, and 3% too large at H. In four cells of amorphous InGaZnO₄, semicore potentials raised In's by 10%, Ga's by 9% and Zn's by 4%. No value here is corrected for that. In five defects' cells with the usual potentials, a cutoff of 600 eV or four k-points moved an element's in r²SCAN by under 1% on average. No larger cell was tried, and no second code has repeated a film.", "lab_check": "Against seven measured couplings of Zn, Ga and O in crystalline oxides and hydroxides, r²SCAN's median miss was 20%, which misses our bar of 15%, LAK's 20% and HSE06's 18%. r²SCAN's were 20 to 26% too small at three Ga, 43% at the one Zn, and up to 17% too large at three O. With semicore potentials, which we tried afterwards, its median miss was 18%. We found none at In or H, or in a film.", "series": "Quadrupole couplings: single H atoms in oxygen vacancies in amorphous In–Ga–Zn oxide (In:Ga:Zn = 4:1:1)", "cell": {"name": "cell 3, site 165", "atoms_with_no_defect": "In48 Ga12 Zn12 O102", "side_Å": 13.18, "film's_density_g/cm³": 6.37}, "charge": "−1", "hydrogen_is": "H on metal", "metals_about_the_vacant_site_in_the_perfect_film": "In3Ga", "atoms_within_4_Å_of_the_defect_or_described_below,_by_their_numbers_in_this_cell,_xyz_in_Å": "the vacant site: -1.94 -3.14 -1.71; H 173: 0.00 0.00 0.00; In 2: -2.59 -2.13 -2.80; In 12: -0.31 -3.45 -1.54; In 15: 1.17 -1.37 0.48; In 38: -0.77 1.02 1.39; O 143: -1.52 -0.47 -1.71; O 137: 0.93 -0.07 2.26; O 82: 1.08 1.43 -1.75; In 21: -2.49 -1.97 0.48; O 156: -3.77 -1.47 -1.08; Ga 53: -0.33 0.55 -2.63; O 144: -0.56 -2.69 0.62; O 88: -2.61 -0.04 1.13; O 139: -4.59 -3.41 -2.74; O 140: 0.79 2.56 1.00; O 154: 2.86 0.04 0.27; O 159: -2.94 -5.58 -0.46; O 107: -1.84 2.29 0.02; Ga 57: 2.26 1.40 1.44; O 152: 0.42 -3.73 -3.55; Zn 65: -2.83 0.71 -0.95; O 130: 1.56 -2.22 -1.44; In 44: -0.24 3.09 -1.10; In 11: -1.08 -4.92 -4.38; O 97: -2.82 -3.80 -4.85; O 117: 0.52 -5.00 -0.38; In 13: -4.71 -5.03 -1.39; In 43: 3.05 0.87 -1.78; O 135: -0.81 -6.43 -2.80; O 95: -3.49 -3.42 1.61; O 167: -3.39 -0.92 -4.28; O 131: -1.27 2.15 -2.77; Ga 50: -4.48 -4.48 -4.30; O 103: -4.06 -6.04 -3.18; Ga 49: -3.11 -5.24 1.37; O 122: 2.07 -2.83 1.73; O 126: -1.56 1.67 3.22; O 100: 0.21 -0.62 -3.90", "about_this_form": ["A wider search in r²SCAN has since found a lower form at this site and charge.", "In r²SCAN this form's highest filled level lies over the conduction edge or within 0.3 eV of it, so in a larger cell the band may take its electrons.", "Its H is bonded as at charge +1, and metals nearby trap the two further electrons. Except in Ga-rich films with no In, such forms nearly always lie over their site's form at +1 in HSE06, even with the Fermi level at the conduction edge."], "nuclei": [{"nucleus": "²H of atom 173", "is": "an H on metal", "neighbours_(and_how_many_O_each_metal_has)": "In at 1.86 Å (5 O), In at 1.89 Å (5 O); nearest O at 2.33 and 2.45 Å", "C_Q_MHz": {"r²SCAN": 0.051, "LAK": 0.053, "HSE06": 0.053}, "η": {"r²SCAN": 0.57, "LAK": 0.57, "HSE06": 0.55}}, {"nucleus": "¹⁷O of atom 131", "is": "the most changed O within 4 Å", "neighbours_(and_how_many_O_each_metal_has)": "Ga at 1.86 Å (4 O), In at 2.06 Å (6 O), In at 2.17 Å (6 O)", "from_the_defect_Å": 3.73, "in_the_perfect_film": "Ga at 1.90 Å (4 O), Zn at 2.08 Å (4 O), In at 2.20 Å (6 O), In at 2.32 Å (6 O)", "moved_from_there_Å": 0.46, "in_the_perfect_film_in_r²SCAN": {"C_Q_MHz": -2.93, "η": 0.47}, "C_Q_MHz": {"r²SCAN": 4.48, "LAK": 4.15, "HSE06": 4.71}, "η": {"r²SCAN": 0.33, "LAK": 0.3, "HSE06": 0.35}}, {"nucleus": "¹¹⁵In of atom 15", "is": "the nearest metal to an H on metal", "neighbours": "O at 2.13, 2.13, 2.18, 2.21 and 2.23 Å; H at 1.86 Å; nearest metal Ga at 3.13 Å", "from_the_defect_Å": 1.86, "in_the_perfect_film": "O at 2.13, 2.14, 2.15, 2.18, 2.20 and 2.24 Å; nearest metal Ga at 3.10 Å", "moved_from_there_Å": 0.05, "in_the_perfect_film_in_r²SCAN": {"C_Q_MHz": -66, "η": 0.97}, "C_Q_MHz": {"r²SCAN": -113, "LAK": -115, "HSE06": -117}, "η": {"r²SCAN": 0.94, "LAK": 0.9, "HSE06": 0.96}}, {"nucleus": "¹¹⁵In of atom 12", "is": "a metal with a share of the trapped electrons", "neighbours": "O at 2.10, 2.17, 2.24 and 2.29 Å; nearest metal In at 2.92 Å", "from_the_defect_Å": 1.67, "in_the_perfect_film": "O at 2.04, 2.05, 2.11, 2.16 and 2.24 Å; nearest metal In at 3.13 Å", "moved_from_there_Å": 0.42, "s_electrons_gained_in_r²SCAN": 0.1, "in_the_perfect_film_in_r²SCAN": {"C_Q_MHz": 224, "η": 0.85}, "C_Q_MHz": {"r²SCAN": 249, "LAK": -255, "HSE06": 263}, "η": {"r²SCAN": 0.95, "LAK": 0.99, "HSE06": 0.98}}, {"nucleus": "¹¹⁵In of atom 2", "is": "a metal with a share of the trapped electrons", "neighbours": "O at 2.06, 2.20, 2.25 and 2.38 Å; nearest metal In at 2.92 Å", "from_the_defect_Å": 1.62, "in_the_perfect_film": "O at 2.01, 2.05, 2.20, 2.23 and 2.24 Å; nearest metal Ga at 3.14 Å", "moved_from_there_Å": 0.5, "s_electrons_gained_in_r²SCAN": 0.07, "in_the_perfect_film_in_r²SCAN": {"C_Q_MHz": -387, "η": 0.63}, "C_Q_MHz": {"r²SCAN": -265, "LAK": -279, "HSE06": -285}, "η": {"r²SCAN": 0.35, "LAK": 0.34, "HSE06": 0.36}}], "other_atoms_within_4_Å": {"columns": "the atom (and its neighbours), its distance from the defect in Å, C_Q in MHz in the perfect film in r²SCAN, the same here in r²SCAN, LAK and HSE06, and η here in r²SCAN", "rows": ["In 38 (5 O and 1 H, was 6 O) 1.89 92 121 122 126 0.75", "O 143 (InGaZn, was In3Ga) 2.33 -3.59 2.89 2.68 2.94 0.29", "O 137 (In2Ga2) 2.45 -3.39 -2.20 -2.09 -2.30 0.37", "O 82 (In2Ga) 2.50 5.62 6.00 5.65 6.21 0.48", "In 21 (4 O, was 6 O) 2.55 245 224 221 232 0.69", "O 156 (In3Zn) 2.56 2.11 -4.21 -4.04 -4.40 0.48", "Ga 53 (4 O) 2.71 -16.0 22.0 22.0 22.8 0.30", "O 144 (In4) 2.74 1.72 -2.94 -2.71 -3.15 0.68", "O 88 (In3Zn, was In3) 2.84 4.45 -1.96 -1.78 -2.14 0.49", "O 139 (In3Ga) 2.86 3.11 2.29 2.13 2.49 0.34", "O 140 (In2Ga2) 2.86 3.83 3.81 3.60 3.97 0.42", "O 154 (In3Ga) 2.87 -1.92 -1.92 -1.92 -1.93 0.73", "O 159 (In2Ga) 2.92 5.40 4.50 4.21 4.76 0.58", "O 107 (In2Zn2) 2.94 -1.33 -1.96 -1.86 -2.01 0.44", "Ga 57 (5 O) 3.02 -6.3 5.8 5.9 6.0 0.93", "O 152 (In3Zn) 3.05 2.41 -2.40 -2.20 -2.70 0.63", "Zn 65 (5 O, was 4 O) 3.07 23.4 -26.4 -26.8 -27.7 0.81", "O 130 (In3Zn) 3.07 2.78 3.59 3.29 3.81 0.35", "In 44 (6 O) 3.29 -214 -232 -231 -242 0.87", "In 11 (6 O) 3.32 279 274 273 288 0.73", "O 97 (In2Ga, was In3Ga) 3.33 -2.75 -2.90 -2.78 -2.99 0.66", "O 117 (In3) 3.35 4.92 5.24 4.76 5.56 0.26", "In 13 (5 O) 3.37 184 177 173 187 0.65", "In 43 (5 O) 3.63 -157 -178 -178 -191 0.51", "O 135 (In3Zn) 3.65 2.41 2.49 2.33 2.69 0.35", "O 95 (In2GaZn) 3.68 4.68 4.55 4.29 4.75 0.78", "O 167 (In3) 3.69 5.43 5.77 5.31 6.12 0.43", "Ga 50 (5 O) 3.87 14.5 14.5 14.5 14.7 0.51", "O 103 (In3Ga) 3.88 4.78 4.32 3.93 4.61 0.20", "Ga 49 (4 O) 3.91 -13.5 -12.2 -12.2 -12.7 0.75", "O 122 (In3Ga) 3.92 3.60 3.84 3.54 4.09 0.41", "O 126 (In3Zn) 3.95 3.41 3.07 2.82 3.28 0.49", "O 100 (In2Ga) 3.95 -3.54 4.32 3.98 4.54 0.58"]}, "run_times": ["r²SCAN ground state, with core levels and field gradients, in VASP, 2 runs (174 atoms): 561 to 653 s each on 16 vCPUs (AMD EPYC).", "LAK ground state, with core levels and field gradients, in VASP (174 atoms): 541 s on 16 vCPUs (Intel Xeon).", "HSE06 ground state, with core levels and field gradients, in VASP (174 atoms): 3,783 s on 16 vCPUs (AMD EPYC)."]}